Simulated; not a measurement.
{"formula": "CaNiGe2O6", "space_group": "P2_1/c", "property": "relaxed structure and formation energy", "method": {"name": "r²SCAN+U (U = 2.4 eV on Ni)", "program": "dft", "known_error": "On oxides and halides with a U in our tests, it missed measured formation enthalpies by 0.03 eV per atom and volumes by 1% on average. Its competing phases and elements may have used any of our builds. Put on one zero, their energies agreed within 0.13 meV per atom in nine of ten, but about one magnetic run in fifty ended in another state."}, "notes": ["DFT took every step of the relaxation. No distortion of lower symmetry was looked for, except any that an order of spins or orbitals brings, so the crystal may be unstable against one.", "The hull is built from a list of measured and predicted phases of these elements, in the same method. Most of those were relaxed by a learned potential and then loosely by DFT, which in a few left the potential's cell as it was.", "The energies of the metals with a U, and of O₂, F₂ and Cl₂, each have a shift that is fitted to measured formation enthalpies.", "A label such as Ge1 counts that element's sites, in the structure's order.", "The formation energy is relative to fcc Ca, Ni's fitted energy, diamond Ge and O₂'s fitted energy.", "The relaxed crystal is itself among the listed phases, one from the Materials Project.", "In our tests on oxides of divalent Mn or Ni, the gap in r²SCAN with a U was mostly too narrow, by up to 1.8 eV.", "r²SCAN+U can choose the wrong magnetic order, or give one to a crystal that really has none."], "caution": "Some of these results are doubtful; see the notes after them.", "values": {"formation_energy_eV_per_atom": -2.141, "energy_above_hull_meV_per_atom": 22, "band_gap_eV": 3.16, "gap_is_direct": true, "least_direct_gap_eV": 3.16, "density_g_per_cm3": 4.85, "volume_Å3_per_atom": 11.64, "magnetic_order": "antiferromagnetic", "kind_of_order_is_decided_in_this_method": true, "net_moment_μB_per_formula_unit": 0.0, "dimensions_of_bonding": 3, "is_polar": false, "nearest_neighbours_Å": {"Ge–O": 1.71, "Ni–O": 2.02, "Ca–O": 2.33}, "neighbours": {"Ca": "8 O (7 at 2.33 to 2.63 and 1 at 3.06 Å) [1 more O at 3.43 Å]", "Ni": "6 O at 2.02 to 2.17 Å [NiO₆ octahedron, angles 78 to 99°]", "Ge1": "5 O (4 at 1.76 to 1.88 and 1 at 2.16 Å)", "Ge2": "4 O at 1.71 to 1.80 Å [GeO₄ tetrahedron, angles 102 to 122°]", "O1": "2 Ge at 1.77 and 2.16 Å, 1 Ni at 2.17 Å and 1 Ca at 2.57 Å", "O2": "2 Ge at 1.78 and 1.88 Å (121° apart) and 2 Ca at 2.47 and 2.63 Å", "O3 and O5": "1 Ge at 1.74 to 1.76 Å, 2 Ni at 2.02 to 2.10 Å and 1 Ca at 2.36 to 2.39 Å", "O4": "1 Ge at 1.71 Å, 1 Ni at 2.03 Å (Ge–O–Ni 135°) and 1 Ca at 2.33 Å", "O6": "2 Ge at 1.79 and 1.80 Å (125° apart) and 2 Ca at 2.48 and 3.06 Å"}, "shortest_distances_of_other_pairs_Å": {"Ni–Ge": 2.91, "Ge–Ge": 2.92, "Ni–Ni": 3.05, "Ca–Ni": 3.24, "Ca–Ge": 3.35}, "lowest_mixture_of_other_formulas": [{"formula": "CaGe2O5", "space_group": "Pbam", "share_of_atoms": 0.4, "formation_energy_eV_per_atom": -2.377, "structure_is_from": "the Materials Project"}, {"formula": "Ni2GeO4", "space_group": "Fd-3m", "share_of_atoms": 0.35, "formation_energy_eV_per_atom": -1.587, "structure_is_from": "the Materials Project"}, {"formula": "CaGeO3", "space_group": "I4_1/a", "share_of_atoms": 0.25, "formation_energy_eV_per_atom": -2.624, "structure_is_from": "the Materials Project"}], "energy_above_that_mixture_meV_per_atom": 22, "lower_form_from_a_second_start": {"space_group": "C2/c", "cell": {"a": 10.124, "b": 8.915, "c": 5.413, "beta": 105.35}, "sites": [["Ca", "4e", 0, 0.1972, 0.25], ["Ni", "4e", 0, 0.5876, 0.25], ["Ge", "8f", 0.2152, 0.0988, 0.7764], ["O", "8f", 0.108, 0.4097, 0.1328], ["O", "8f", 0.1371, 0.2646, 0.6588], ["O", "8f", 0.1403, 0.0299, 0.0184]]}}, "structure": {"cell": {"a": 10.133, "b": 8.957, "c": 5.273, "beta": 103.32}, "sites": [["Ca", "4e", 0.2317, 0.0509, 0.033], ["Ni", "4e", 0.2608, 0.6642, 0.0363], ["Ge", "4e", 0.0159, 0.149, 0.3984], ["Ge", "4e", 0.4611, 0.1505, 0.6888], ["O", "4e", 0.0889, 0.5261, 0.8555], ["O", "4e", 0.1068, 0.2436, 0.6833], ["O", "4e", 0.1468, 0.669, 0.3047], ["O", "4e", 0.3739, -0.0027, 0.7539], ["O", "4e", 0.3628, 0.6542, 0.7449], ["O", "4e", 0.3964, 0.2003, 0.3546]], "relaxed_in": "r²SCAN+U (U = 2.4 eV on Ni)", "before_relaxation": {"source": "a calculated one from the Materials Project", "space_group": "P2_1/c", "cell": {"a": 10.249, "b": 9.175, "c": 5.314, "beta": 104.05}, "sites": [["Ca", "4e", 0.2245, 0.0462, 0.0294], ["Ni", "4e", 0.2661, 0.6646, 0.0346], ["Ge", "4e", 0.012, 0.1489, 0.4084], ["Ge", "4e", 0.4557, 0.1534, 0.6687], ["O", "4e", 0.0817, 0.5243, 0.8486], ["O", "4e", 0.1033, 0.2475, 0.6895], ["O", "4e", 0.1525, 0.6731, 0.2939], ["O", "4e", 0.3601, 0.0114, 0.7359], ["O", "4e", 0.3676, 0.6544, 0.7474], ["O", "4e", 0.3989, 0.1906, 0.3243]]}}, "notes_on_the_results": {"notes": ["Through its 8 O, Ca shares edges with 2 Ca, 3 Ni and 4 Ge, and corners with 5 Ge. Through its 6 O, Ni shares edges with 3 Ca, 2 Ni and 1 Ge, and corners with 5 Ge. Through its 5 O, Ge1 shares edges with 2 Ca, 1 Ni and 1 Ge, and corners with 3 Ca, 2 Ni and 2 Ge (Ge–O–Ge 121°). Through its 4 O, Ge2 shares edges with 2 Ca, and corners with 2 Ca, 3 Ni and 2 Ge (Ge–O–Ge 125°).", "Started from a learned potential's guess instead, DFT relaxes the crystal into another form, with space group C2/c and 11.78 Å³ per atom, which is 16 meV per atom lower. That form is antiferromagnetic, with moments of up to 1.72 μB within atomic spheres.", "Neighbours in that form: Ca has 8 O (4 at 2.36, 2 at 2.60 and 2 at 2.67 Å). Ni has 6 O (4 at 2.07 and 2 at 2.12 Å) [NiO₆ octahedron, angles 83 to 101°]. Ge has 4 O at 1.72 to 1.81 Å [GeO₄ tetrahedron, angles 100 to 119°]. O1 has 1 Ge at 1.73 Å, 2 Ni at 2.07 and 2.12 Å and 1 Ca at 2.36 Å. O2 has 1 Ge at 1.72 Å, 1 Ni at 2.07 Å (Ge–O–Ni 137°) and 1 Ca at 2.36 Å. O3 has 2 Ge at 1.79 and 1.81 Å (128° apart) and 2 Ca at 2.60 and 2.67 Å. The shortest Ni–Ni distance is 3.13 Å, Ca–Ge 3.22 Å, Ge–Ge 3.23 Å, Ni–Ge 3.31 Å and Ca–Ni 3.32 Å.", "The other values and the later notes are of the crystal, and not of that form.", "Another structure of this formula, one from the Materials Project in space group C2/c, lies 16 meV per atom below the crystal. That structure has a formation energy of −2.156 eV per atom and 11.8 Å³ per atom, and is listed with 20 atoms in its primitive cell. On its own mesh of k-points, that structure's gap is 3.4 eV in r²SCAN+U (a full calculation may find another magnetic order, and a gap that differs by about 1 eV).", "The CaGe₂O₅ in the mixture lies 2 meV per atom below a measured form, which is in space group P-1 (COD 8103645).", "Occupations of the d shells' natural orbitals, out of 1 for each spin, with U = 2.4 eV on Ni: Ni, majority 1.00 × 3, 0.99 × 2 and minority 1.00 × 2, 0.99, 0.15, 0.12.", "The band gap is direct, at Γ. The valence bands are as high at the zone-boundary point k = (0.5, 0, 0), to within 0.01 eV. Here k is in the reciprocal axes of the conventional cell."]}, "run_times": {"relaxation_and_ground_state": ["The learned potential PET-OMat, first guess at the structure, which DFT may not use (40 atoms): 19 s on 4 vCPUs (AMD EPYC).", "r²SCAN+U single point, 34 runs (spin-polarised): from 11 s (40 atoms, 24 k-points, light settings) to 89 s (40 atoms, 84 k-points) on 16 vCPUs (Intel Xeon), summing to 17 min.", "r²SCAN+U single point, 2 runs (40 atoms, 24 k-points, light settings): 15 to 27 s each on 4 vCPUs.", "r²SCAN+U relaxation, 8 runs (40 atoms, spin-polarised): from 32 s (24 k-points, 5 steps) to 94 s (84 k-points, 2 steps) on 16 vCPUs (Intel Xeon), summing to 7.5 min.", "r²SCAN+U single point with band energies, 2 runs (40 atoms, 84 k-points, spin-polarised): 67 s (bands at 10 k-points) and 3.0 min (bands at 58 k-points) on 16 vCPUs (Intel Xeon).", "Together these used 7.8 vCPU-hours."]}}